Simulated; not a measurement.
{"formula": "C11H17ClO3Pd", "space_group": "P-1", "property": "spin–orbit splittings at the band edges", "method": {"name": "r²SCAN with spin–orbit coupling", "program": "dft", "known_error": "In our tests on 11 semiconductors with no atom heavier than tellurium, r²SCAN's split-off energies were typically 5% under the measured ones (in Carrier and Wei, arXiv:cond-mat/0403409), while its gaps are usually too narrow, and its spin splittings have had only one test against measurement (Sakano et al., arXiv:1205.3005)."}, "notes": ["The bands, and so the gap, were made self-consistent with spin–orbit coupling, with no atom moved.", "The crystal has an inversion, which with time reversal keeps every level twofold, so no band's spins are split.", "Coordinates of k are in the reciprocal axes of the conventional cell.", "The remaining notes are on the crystal's structure and ground state.", "In a crystal of molecules, the gap in r²SCAN+rVV10 was typically 35 to 45% narrower than by G₀W₀ in our tests."], "values": {"r²SCAN_gap_without_the_coupling_eV": 2.32, "r²SCAN_gap_with_the_coupling_eV": 2.32, "valence_top_at": "zone-boundary point k = (0.5, −0.5, 0.5)", "conduction_bottom_at": "zone-boundary point k = (0.5, −0.5, 0.5)", "valence_spin_splitting_meV": 0, "valence_spin_splitting_coefficient_α_eV_Å": 0, "conduction_spin_splitting_meV": 0, "conduction_spin_splitting_coefficient_α_eV_Å": 0}, "structure": {"cell": {"a": 6.59, "b": 9.54, "c": 10.482, "alpha": 102.56, "beta": 90.27, "gamma": 104.55}, "sites": [["Pd", "2i", 0.1026, 0.0376, 0.358], ["H", "2i", 0.0262, 0.0325, 0.8962], ["H", "2i", 0.0839, 0.4205, 0.7164], ["H", "2i", 0.2138, 0.4976, 0.5126], ["H", "2i", 0.2795, 0.263, 0.2584], ["H", "2i", 0.2618, 0.5263, 0.048], ["H", "2i", 0.2598, 0.5811, 0.8137], ["H", "2i", 0.2808, 0.5466, 0.2188], ["H", "2i", 0.2895, 0.25, 0.9537], ["H", "2i", 0.3018, 0.2323, 0.7132], ["H", "2i", 0.3871, 0.6615, 0.607], ["H", "2i", 0.3807, 0.0879, 0.9418], ["H", "2i", 0.4337, 0.0416, 0.2186], ["H", "2i", 0.375, 0.0648, 0.6964], ["H", "2i", 0.4252, 0.4844, 0.6102], ["H", "2i", 0.4712, 0.7909, 0.3701], ["H", "2i", 0.504, 0.5345, 0.1276], ["H", "2i", 0.4843, 0.7449, 0.95], ["C", "2i", 0.056, 0.7558, 0.7763], ["C", "2i", 0.1165, 0.0361, 0.1599], ["C", "2i", 0.1286, 0.1831, 0.2287], ["C", "2i", 0.1705, 0.5347, 0.7197], ["C", "2i", 0.2429, 0.8073, 0.149], ["C", "2i", 0.2751, 0.9717, 0.1922], ["C", "2i", 0.3071, 0.5459, 0.6054], ["C", "2i", 0.3656, 0.5783, 0.1361], ["C", "2i", 0.4343, 0.7467, 0.1562], ["C", "2i", 0.4297, 0.2086, 0.9548], ["C", "2i", 0.4368, 0.185, 0.7127], ["O", "2i", 0.0083, 0.6124, 0.7155], ["O", "2i", 0.0698, 0.728, 0.1063], ["O", "2i", 0.2274, 0.8268, 0.8278], ["Cl", "2i", 0.0948, 0.8497, 0.478]], "relaxed_in": "r²SCAN+rVV10", "starting_structure": "a measured one from the Crystallography Open Database"}, "ground_state": {"method": "r²SCAN+rVV10", "program": "dft", "energy_above_hull_meV_per_atom": 153, "magnetic_order": "none"}, "notes_on_the_results": {"notes": ["Without the coupling, neither edge is a threefold level that lies clear of the other bands, so no split-off energy is given."]}, "run_times": {"this_property": ["r²SCAN single point, 2 runs (66 atoms): 12 s (16 k-points) and 25 s (72 k-points) on 16 vCPUs (Intel Xeon).", "r²SCAN single point with band energies, 2 runs (66 atoms, 16 k-points): 19 s (bands at 38 k-points) and 30 s (bands at 81 k-points) on 16 vCPUs (Intel Xeon).", "r²SCAN+SOC single point with band energies (66 atoms, 16 k-points, with a search for the band edges over many further k-points): 47 s on 16 vCPUs (Intel Xeon).", "Together these used 35 vCPU-minutes."]}}